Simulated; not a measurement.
{"formula": "CdSiP2", "space_group": "I-42d", "property": "the band gap in LAK, TASK, mTASK or HLE17, semilocal stand-ins for a hybrid", "method": {"name": "a meta-GGA made for gaps, starting from the crystal as relaxed in r²SCAN", "program": "VASP 6.6.1", "settings": {"functional": "HLE17"}, "run_in": "HLE17", "in_general": "Each meta-GGA is self-consistent on the ground state's structure and magnetic order, without spin–orbit coupling. In our tests against measured gaps, mean errors for s–p semiconductors and wide-gap insulators were: TASK +0.1 and −0.5 eV, mTASK +0.4 and +0.5, LAK −0.2 and −2.4, HLE17 −0.3 and −1.7, and r²SCAN −0.6 and −2.5. All were low for oxides with empty d shells, and TASK averaged −0.7 in oxides and fluorides. VASP gives the levels, and our own scripts find the band edges. Any check in GPAW calls Libxc through a wrapper of our own for LAK and HLE17, and makes some of its PAW files afresh.", "caveats": ["HLE17's authors scaled its exchange and correlation empirically, partly to match semiconductors' measured band gaps, and this crystal may have been among those used."]}, "values": {"band_gap_in_HLE17_in_eV": 2.25, "excess_of_the_least_direct_gap_over_the_band_gap_in_HLE17_in_eV": 0}, "structure": {"cell": {"a": 5.696, "c": 10.476}, "sites": [["Cd", "4a", 0, 0, 0], ["Si", "4b", 0, 0, 0.5], ["P", "8d", 0.2963, 0.25, 0.125]], "relaxed_in": "r²SCAN", "starting_structure": "a calculated one from the Open Quantum Materials Database"}, "notes_on_the_results": {"notes": ["Band gap in HLE17, by VASP, on the structure that r²SCAN gave: 2.25 eV, direct, at Γ.", "Band gap in r²SCAN itself, by our DFT code in the ground state: 1.60 eV, direct, at Γ."]}, "run_times": {"this_calculation": ["VASP, HLE17 ground state and band-edge search (8 atoms, 75 k-points): 98 s on 16 vCPUs (AMD EPYC)."]}}